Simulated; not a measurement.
{"formula": "C16H24CoN2O14S2", "space_group": "P-1", "property": "relaxed structure and formation energy", "method": {"name": "r²SCAN+rVV10", "program": "dft", "known_error": "On molecular and organic crystals with hydrogen in our tests, none with a Hubbard U, it put 14 formation energies 0.1 eV per atom below their measured enthalpies, and made volumes 5% too small, on average. Its competing phases and elements may have used any of our builds. Put on one zero, their energies agreed within 0.13 meV per atom in nine of ten, but about one magnetic run in fifty ended in another state."}, "notes": ["The hull is built from a list of measured and predicted phases of these elements, in the same method. Most of those were relaxed by a learned potential and then loosely by DFT, which in a few left the potential's cell as it was.", "In our tests the cohesive energies of 22 transition metals missed by 0.4 eV per atom on average, and a compound carries its elements' errors in proportion.", "The formation energy leaves out zero-point energy, which matters with so much hydrogen.", "The cohesive energy is relative to free atoms, and not to free molecules.", "An organic compound can lie far above the hull and still keep, since its bonds change only over high barriers.", "The groups are judged by their atoms' distances, and leave out bonds to metals.", "A label such as H1 counts that element's sites, in the structure's order.", "Our list of phases has no other structure of this formula, so none was compared.", "Without a U, the gap in r²SCAN+rVV10 of a compound with moments on an open d shell can be several times too narrow.", "r²SCAN+rVV10 can choose the wrong magnetic order, or give one to a crystal that really has none."], "caution": "Some of these results are doubtful; see the notes after them.", "structure": {"cell": {"a": 6.991, "b": 7.547, "c": 11.743, "alpha": 103.96, "beta": 101.6, "gamma": 104.46}, "sites": [["N", "2i", 0.1907, 0.7618, 0.3459], ["H", "2i", 0.0208, 0.8845, 0.1943], ["H", "2i", 0.0536, 0.3772, 0.2779], ["H", "2i", 0.1127, 0.677, 0.9667], ["H", "2i", 0.1193, 0.3789, 0.037], ["H", "2i", 0.1091, 0.1786, 0.4117], ["H", "2i", 0.1835, 0.065, 0.8293], ["H", "2i", 0.3933, 0.8881, 0.5788], ["H", "2i", 0.3904, -0.0062, 0.0943], ["H", "2i", 0.3922, 0.1209, 0.008], ["H", "2i", 0.3806, 0.474, 0.2118], ["H", "2i", 0.4018, 0.5221, 0.8445], ["H", "2i", 0.4549, 0.6935, 0.7131], ["Co", "1a", 0, 0, 0], ["C", "2i", 0.1385, 0.444, 0.3733], ["C", "2i", 0.1703, 0.3337, 0.4487], ["C", "2i", 0.2202, 0.6437, 0.4222], ["C", "2i", 0.2853, 0.4206, 0.5719], ["C", "2i", 0.3318, 0.7331, 0.5442], ["C", "2i", 0.3656, 0.622, 0.6189], ["C", "2i", 0.4441, 0.6694, 0.1096], ["C", "2i", 0.4848, 0.4325, 0.8017], ["O", "2i", 0.0101, 0.2822, 0.0511], ["O", "2i", 0.0405, 0.0238, 0.8321], ["O", "2i", 0.0994, 0.6833, 0.2353], ["O", "2i", 0.2567, 0.9377, 0.3911], ["O", "2i", 0.2931, 0.5698, 0.0194], ["O", "2i", 0.3265, 0.0854, 0.069], ["O", "2i", 0.4589, 0.1554, 0.8719], ["S", "2i", 0.3199, 0.2655, 0.6571]], "relaxed_in": "r²SCAN+rVV10", "before_relaxation": {"source": "a measured one from the Crystallography Open Database", "space_group": "P-1", "cell": {"a": 7.164, "b": 7.639, "c": 12.011, "alpha": 102.07, "beta": 102.23, "gamma": 105.32}, "sites": [["N", "2i", 0.1784, 0.7458, 0.3436], ["H", "2i", 0.0239, 0.9279, 0.204], ["H", "2i", 0.0691, 0.3793, 0.3013], ["H", "2i", 0.0946, 0.6983, 0.9748], ["H", "2i", 0.112, 0.3644, 0.0397], ["H", "2i", 0.1297, 0.2016, 0.4306], ["H", "2i", 0.1642, 0.0544, 0.8366], ["H", "2i", 0.3738, 0.8554, 0.5672], ["H", "2i", 0.3749, 0.002, 0.0932], ["H", "2i", 0.3799, 0.1198, 0.0198], ["H", "2i", 0.4031, 0.4819, 0.2057], ["H", "2i", 0.4026, 0.5017, 0.8376], ["H", "2i", 0.438, 0.6766, 0.6958], ["Co", "1a", 0, 0, 0], ["C", "2i", 0.1424, 0.4377, 0.3804], ["C", "2i", 0.1795, 0.3329, 0.4578], ["C", "2i", 0.2176, 0.6329, 0.424], ["C", "2i", 0.2905, 0.4204, 0.5764], ["C", "2i", 0.3263, 0.724, 0.5404], ["C", "2i", 0.3637, 0.617, 0.617], ["C", "2i", 0.4463, 0.6742, 0.1092], ["C", "2i", 0.4813, 0.4299, 0.8048], ["O", "2i", 0.0142, 0.2771, 0.0428], ["O", "2i", 0.04, 0.0138, 0.833], ["O", "2i", 0.0871, 0.6658, 0.2399], ["O", "2i", 0.2382, 0.9174, 0.3819], ["O", "2i", 0.2937, 0.5813, 0.0246], ["O", "2i", 0.3214, 0.0803, 0.0691], ["O", "2i", 0.4546, 0.1554, 0.8746], ["S", "2i", 0.3296, 0.2671, 0.6632]]}}, "values": {"formation_energy_eV_per_atom": -0.502, "energy_above_hull_meV_per_atom": 266, "cohesive_energy_eV_per_atom": 4.57, "band_gap_eV": 1.06, "gap_is_direct": true, "least_direct_gap_eV": 1.06, "density_g_per_cm3": 1.76, "volume_Å3_per_atom": 9.48, "magnetic_order": "ferromagnetic", "kind_of_order_is_decided_in_this_method": false, "net_moment_μB_per_formula_unit": 3.0, "covalent_groups_of_non_metals_per_formula_unit": {"C8H6NO4S": 2, "H2O": 6}, "dimensions_of_bonding": 0, "is_polar": false, "nearest_neighbours_Å": {"H–O": 0.98, "H–C": 1.08, "N–O": 1.23, "C–O": 1.25, "C–C": 1.38, "C–S": 1.74, "Co–O": 2.05}, "neighbours": {"N": "2 O at 1.23 and 1.25 Å (122° apart) and 1 C at 1.43 Å", "H1, H3, H6, H8 and H9": "1 O at 0.98 Å, facing 1 O at 1.75 to 1.87 Å (O–H···O 163 to 172°)", "H2, H5, H7, H10, H11 and H12": "1 C at 1.08 to 1.09 Å", "H4": "1 O at 0.99 Å, facing 1 O at 1.72 Å (O–H···O 172°)", "Co": "6 O (2 at 2.05, 2 at 2.09 and 2 at 2.13 Å) [CoO₆ octahedron]", "C1, C2, C5 and C6": "1 H at 1.08 Å and 2 C at 1.38 to 1.41 Å (C–C–C 119 to 121°)", "C3": "2 C at 1.39 and 1.40 Å and 1 N at 1.43 Å", "C4": "2 C at 1.41 Å (120° apart) and 1 S at 1.74 Å", "C7": "2 O at 1.25 and 1.27 Å (124° apart) and 1 C at 1.51 Å", "C8": "2 H at 1.09 Å (108° apart), 1 C at 1.51 Å and 1 S at 1.80 Å (C–C–S 112°)", "O1, O2 and O6": "2 H at 0.98 to 0.99 Å (105° apart) and 1 Co at 2.05 to 2.13 Å", "O3 and O4": "1 N at 1.23 to 1.25 Å", "O5 and O7": "1 C at 1.25 to 1.27 Å", "S": "2 C at 1.74 and 1.80 Å (101° apart)"}, "lowest_mixture_of_other_formulas": [{"formula": "H2O", "space_group": "R-3", "share_of_atoms": 0.356, "formation_energy_eV_per_atom": -1.067, "structure_is_from": "the Materials Project"}, {"formula": "NH4HCO3", "space_group": "Pccn", "share_of_atoms": 0.339, "formation_energy_eV_per_atom": -0.965, "structure_is_from": "the Materials Project"}, {"formula": "C", "share_of_atoms": 0.229}, {"formula": "CoS2", "space_group": "Pa-3", "share_of_atoms": 0.051, "formation_energy_eV_per_atom": -0.504, "structure_is_from": "the Materials Project"}, {"formula": "CO2", "space_group": "Pa-3", "share_of_atoms": 0.025, "formation_energy_eV_per_atom": -1.384, "structure_is_from": "the Materials Project"}], "energy_above_that_mixture_meV_per_atom": 266}, "measured": ["Measured at 291 K: a = 7.164 Å, b = 7.639 Å, c = 12.011 Å, α = 102.07°, β = 102.23° and γ = 105.32° (Shi et al., Acta Crystallographica E, 2007; COD 2211737). The relaxed volume is 5.9% smaller. In the measured cell, the relaxed fractional coordinates put every atom but H within 0.18 Å of its measured place, and every H within 0.33 Å. A measured place of H is often rough, above all where it was found with X-rays, which hardly see H and put it too near the atom that it is bonded to."], "notes_on_the_results": {"notes": ["DFT reaches this structure both by itself and after a learned potential has taken the relaxation's first steps. No distortion of lower symmetry was looked for, except any that an order of spins or orbitals brings, so the crystal may be unstable against one.", "The lowest orders that were compared lie within 1 meV per magnetic atom of each other, so in this method the crystal would order only below about 10 K, if at all, unless other pairs of spins couple more strongly.", "Its volume ends 6% smaller than in the measured structure from which it began. The calculation leaves out thermal and zero-point expansion.", "The strongest bonds, judged by their lengths, form separate C₈H₆O₄NS and CoO₆H₁₂ groups, and the shortest contact between those is H–O at 1.72 Å. Between atoms other than H it is O–O at 2.70 Å.", "The formation energy is relative to N₂ molecules, H₂ molecules, ferromagnetic fcc Co (lower in r²SCAN+rVV10 than its usual form), graphite, O₂ molecules and orthorhombic S₈.", "The magnetic order is undecided, since the lowest states are too close to rank with confidence.", "The band gap is direct, at the zone-boundary point k = (0.5, −0.5, 0). Both edges of the gap belong to the minority spin. The valence bands are as high at the zone-boundary point k = (0.5, 0, −0.5), to within 0.01 eV. Here k is in the reciprocal axes of the conventional cell."]}, "run_times": {"relaxation_and_ground_state": ["The learned potential PET-OMat, first guess at the structure, which DFT may not use (59 atoms): 22 s on 4 vCPUs (AMD EPYC).", "r²SCAN+rVV10 single point, 19 runs: from 7 s (59 atoms, 24 k-points, light settings) to 74 s (59 atoms, 96 k-points, spin-polarised) on 16 vCPUs (AMD EPYC), summing to 7.3 min.", "r²SCAN+rVV10 relaxation, 10 runs (spin-polarised): from 29 s (59 atoms, 40 k-points, 2 steps) to 2.2 min (59 atoms, 40 k-points, 14 steps) on 16 vCPUs (AMD EPYC), summing to 11 min.", "r²SCAN+rVV10 single point with band energies, 3 runs (59 atoms, 96 k-points, spin-polarised): from 61 s (bands at 30 k-points) to 99 s (bands at 109 k-points) on 16 vCPUs (AMD EPYC), summing to 4.2 min.", "Together these used 6.1 vCPU-hours."]}}